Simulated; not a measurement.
{"formula": "Ag2Al2Te3Se", "space_group": "C2", "property": "point defect", "of": {"defect": "Se on Te's site", "site": ["Te", "4c", 0.25, 0.7346, 0.7307]}, "method": {"name": "HSE06 supercell at one k-point, with the atoms held where r²SCAN+rVV10 left them after a search in PBEsol, and corrected for its size", "program": "VASP 6.6.1, with our DFT code for the band gap and the permittivities, and pydefect 0.10.1 for the correction", "known_error": "This sort of defect wasn't checked systematically, but donors' levels deeper than 0.1 eV were 0.3 eV from measured ones on average, and anion vacancies' 0.5 eV."}, "notes": ["Charges from +2 to −2 were calculated, in a supercell of 48 atoms whose images lie 11.6 Å apart. There, at one mean-value k-point, away from Γ, VASP relaxed 16 defect structures with PBEsol, and then, with r²SCAN+rVV10, the best at each charge that the defect held. A relaxation stops, often at its first step in the second functional, once it is predicted to gain under 4 meV more in the first or 8 meV in the second, and that gain is counted. One that runs out of steps may have up to 50 meV left. The size correction (after Kumagai and Oba) uses a static permittivity of 9.1 to 9.4 by axis. Of two sites it is on the one that is lowest at a charge of 0, by 0.03 eV in PBEsol. Its other charges were started only there, and on another site its levels may differ.", "An electron that might trap itself beside it wasn't sought. Only the nearest neighbours are listed, so longer bonds may be left out.", "The remaining notes are on the crystal's structure and ground state.", "r²SCAN+rVV10 puts Cu's and Ag's filled d levels too high, so such a compound's gap is typically 0.6 to 1.1 eV too narrow, and can close.", "With spin–orbit coupling a gap in r²SCAN+rVV10 is usually too narrow, so it needn't be nearer the real one than the gap without."], "structure": {"cell": {"a": 13.175, "b": 6.289, "c": 6.218, "beta": 117.11}, "sites": [["Ag", "4c", 0.1188, 0, 0.8582], ["Al", "4c", 0.1205, 0.4774, 0.3822], ["Te", "2a", 0, 0.7102, 0], ["Te", "4c", 0.25, 0.7346, 0.7307], ["Se", "2b", 0, 0.27, 0.5]], "relaxed_in": "r²SCAN+rVV10", "starting_structure": "a calculated one from the Open Quantum Materials Database"}, "values": {"host_band_gap_eV": 2.07, "stable_charges": [0], "transition_levels": []}, "ground_state": {"method": "r²SCAN+rVV10", "program": "our DFT code", "energy_above_hull_meV_per_atom": 15, "magnetic_order": "none"}, "notes_on_the_results": {"notes": ["VASP then ran HSE06 on one of the defect's structures and on the perfect cell, with the atoms held. Those are the states that were stable in r²SCAN or might become so, and the hybrid hasn't tested any other charge. The valence-band top is the perfect cell's highest level, moved by r²SCAN's step from its k-point to the true top, and the gap of 2.1 eV is HSE06's by our DFT code. These values leave out spin–orbit coupling, which narrows the ground state's gap by 0.13 eV.", "The defect is neutral at every Fermi level, with no level found in the gap. No positive state was found to be stable in the gap. No negative state was found to be stable in the gap.", "Counting from the valence-band top, the study from r²SCAN+rVV10's energies, in the same gap, has no level in the gap.", "At a charge of 0, it has 2 Al at 2.43 Å and 2 Ag at 2.69 Å, where Te had 2 Al at 2.62 Å and 2 Ag at 2.77 Å."]}, "run_times": {"this_property": ["Our DFT code, r²SCAN single point, 2 runs (8 atoms): 12 s (48 k-points) and 15 s (180 k-points) on 4 vCPUs (AMD EPYC).", "Our DFT code, r²SCAN single point with band energies, 3 runs (8 atoms): from 7 s (48 k-points, bands at 5 k-points) to 23 s (75 k-points, bands at 4 k-points) on 4 vCPUs, summing to 46 s.", "Our DFT code, HSE06 single point with band energies (8 atoms, 50 k-points, bands at 3 k-points): 1.7 min on 16 vCPUs (AMD EPYC).", "Our DFT code, r²SCAN DFPT Γ-point phonons, permittivity and Born charges with their ground state (8 atoms, 72 k-points, 6×6×6 k-mesh for the density and further k-points of its own for the field's response): 6 s on one H100 GPU.", "pydefect, finite-size charge corrections, 12 runs: 2 to 3 s each on 4 vCPUs (AMD EPYC), summing to 25 s.", "Its runs, timed or not, include those on the perfect crystal, and the semilocal search for the defect's structures."]}}